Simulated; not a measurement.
{"formula": "MgAl2SiN4", "space_group": "I-42m", "property": "large polarons", "method": {"name": "r²SCAN, by Fröhlich's model and Feynman's solution of it, from the band masses, the Born charges and the vibrations at Γ", "program": "dft", "known_error": "In our tests on six simple semiconductors and halides, the electrons' coupling lay within 20% of the value that follows from measurements in five (listed by Devreese, arXiv:cond-mat/0004497) and was half of it in CuCl (whose measured phonon we took from memory), and holes, edges of d or f bands and compounds of Pb, Bi or Po weren't tested."}, "notes": ["Masses are in electron masses, at the polar phonons' energy from each band edge, and α is the Fröhlich coupling. The model leaves out short-range forces, which can trap a carrier whatever its α.", "Here k is in the reciprocal vectors of the cell that is given.", "The remaining notes are on the crystal's structure and ground state.", "The gap in r²SCAN is typically 20 to 30% too narrow, by our tests."], "values": {"electron_frohlich_coupling": 0.801, "electron_polaron_binding_meV": 89, "electron_polaron_mass_m_e": 0.46, "hole_frohlich_coupling": null, "hole_polaron_binding_meV": null, "hole_polaron_mass_m_e": null, "mean_longitudinal_polar_phonon_meV": 110}, "structure": {"cell": {"a": 4.466, "c": 8.417}, "sites": [["Mg", "2a", 0, 0, 0], ["Al", "4d", 0, 0.5, 0.25], ["Si", "2b", 0, 0, 0.5], ["N", "8i", 0.2211, 0.2211, 0.3737]], "relaxed_in": "r²SCAN", "starting_structure": "a calculated one from the Alexandria database"}, "ground_state": {"method": "r²SCAN", "program": "dft", "energy_above_hull_meV_per_atom": 43, "magnetic_order": "none"}, "notes_on_the_results": {"notes": ["ε∞ is 4.22 and ε₀ is 8.08, and 1/ε∞ − 1/ε₀, as a mean over directions, is 0.113. The longitudinal polar modes that screen most lie between 90 and 119 meV.", "Electrons, at Γ: the conductivity mass is 0.40, and α uses ⟨√m⟩² = 0.40. Summed over the polar modes, α is 0.80, and with a mean phonon of 110 meV the length √(ħ/2mω) is 9.3 Å. The polaron is bound by 89.1 meV, and its mass is 0.46.", "Holes, at the zone-boundary point k = (0.5, 0.5, 0): the conductivity mass is 2.6, and α uses ⟨√m⟩² = 3.5. Summed over the polar modes, α is 2.36, and with a mean phonon of 110 meV the length √(ħ/2mω) is 3.1 Å. The polaron is bound by 269 meV, and its mass is 4.8. With the band's anisotropy, the coupling is taken to add to the polaron's mass as α = 2.93 would in a round band. By direction and band, the masses run from about 1.5 to 7.6 or more, so one mass stands for them only roughly. So heavy a carrier, with so short a length, may really be a small polaron, which this model doesn't describe. None of these numbers for the holes counts as a value, since in r²SCAN another valley at a point near k = (0.59, 0, 0), or a flat stretch of the band, lies within 0.05 eV of their edge, and the model leaves that out."]}, "run_times": {"this_property": ["r²SCAN DFPT Γ-point phonons, permittivity and Born charges with their ground state (8 atoms, 5×5×5 k-mesh, further k-points of its own for the field's response): 16 s on 4 vCPUs (Intel Xeon 6975P-C).", "r²SCAN single point with band energies, 4 runs (8 atoms, 5×5×5 k-mesh): from 3 s (bands at 11 k-points) to 6 s (bands at 49 k-points) on 4 vCPUs (Intel Xeon 6975P-C), summing to 18 s.", "Together these used 2.3 vCPU-minutes."]}}